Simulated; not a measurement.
{"formula": "GaNbO4", "space_group": "Pnc2", "property": "piezoelectric response", "method": {"name": "r²SCAN, from the Berry phases and stresses of strained cells, the Born charges and the vibrations at Γ, at 0 K", "program": "dft", "known_error": "In our tests of r²SCAN on three crystals like wurtzite, d₃₃ was 2 to 20% from the measured one, and a soft crystal's coefficients, or those whose electrons' and atoms' parts largely cancel, can be much further off."}, "notes": ["The coefficients are the independent ones of one domain, in Voigt's notation, with x along a and y in the plane of a and b. e is for a held strain, and d for a free crystal. Both change sign in the inverted crystal.", "The remaining notes are on the crystal's structure and ground state.", "In a wide-gap oxide of Ti, V, Nb, Ta, Mo or W, the gap in r²SCAN is typically 0 to 15% below the measured edge of absorption, by our tests."], "structure": {"cell": {"a": 4.913, "b": 4.657, "c": 5.58}, "sites": [["Ga", "2a", 0, 0, 0], ["Nb", "2b", 0.5, 0, 0.3658], ["O", "4c", 0.1809, 0.2295, 0.2783], ["O", "4c", 0.3248, 0.7241, 0.5569]], "relaxed_in": "r²SCAN", "starting_structure": "a calculated one from the Alexandria database"}, "values": {"largest_longitudinal_e_C_per_m2": 1.33, "largest_longitudinal_d_pC_per_N": 11.1, "largest_shear_d_pC_per_N": 28.0, "size_of_hydrostatic_d_pC_per_N": 0.2, "largest_longitudinal_g_mV_m_per_N": 45.4, "largest_thickness_coupling_k2_percent": 2.4, "largest_shear_thickness_coupling_k2_percent": 14.7, "largest_clamped_film_e31f_C_per_m2": 2.02, "largest_harvesting_figure_GPa": 17.1, "e_C_per_m2": {"e15": -1.48, "e24": 1.59, "e31": 0.21, "e32": 0.37, "e33": -0.21}, "d_pC_per_N": {"d15": -27.9, "d24": 28.1, "d31": 0.3, "d32": 1.9, "d33": -2.0}, "elastic_constants_GPa": {"C11": 352, "C12": 166, "C13": 109, "C22": 347, "C23": 161, "C33": 268, "C44": 56.8, "C55": 52.9, "C66": 99.1}}, "ground_state": {"method": "r²SCAN", "program": "dft", "energy_above_hull_meV_per_atom": 22, "magnetic_order": "none"}, "notes_on_the_results": {"notes": ["The longitudinal e is largest in size along (x, y, z) = (0.00, 0.83, 0.56), at +1.33 C/m². Of that, −0.09 comes from the electrons with the atoms held, and +1.42 from the atoms' shifts.", "A plate's most nearly longitudinal thickness vibration has a coupling k² of up to 2.4%, with the plate's normal along (x, y, z) = (0.00, 0.77, 0.63). Along it, the static permittivity with the cell held is 24.9, and the stiffness against stretching is 300 GPa. A shear thickness vibration's k² is up to 14.7%, with the normal along b. Its motion is along (x, y, z) = (0.00, 0.00, 1.00), with an e of 1.59 C/m² in size and a stiffness at zero field of 56.8 GPa. The static permittivity along that normal is 29.3.", "In a film that its substrate holds in the plane, the transverse coefficient e₃₁,f, which is the charge on its faces for a stretch in the plane, is up to 2.02 C/m² in size, with the film's normal along (x, y, z) = (0.23, 0.83, 0.51). With that normal, e₃₁,f is −2.02 C/m² for a stretch along (x, y, z) = (0.23, −0.56, 0.80), against −0.11 for one across that. Of the −2.02, +0.02 comes from the electrons with the atoms held, and −2.04 from the atoms' shifts. The harvesting figure e₃₁,f²/ε is up to 17.1 GPa, with the normal along (x, y, z) = (0.15, 0.80, 0.58), where e₃₁,f is 2.01 C/m² in size and the film's relative permittivity is 26.5.", "In size, the largest longitudinal d is 11.1 pC/N, along (x, y, z) = (0.00, 0.83, 0.56). The largest voltage coefficient g of a plate with electrodes on its faces, which is d over the free crystal's permittivity, both along its normal, is 45.4 mV m/N, along (x, y, z) = (0.73, 0.00, 0.69). The largest shear coefficient of any cut is 28.0 pC/N in size, with the field along b, and the shear in a plane that contains the field. The hydrostatic coefficient, which is the polarisation that an equal pressure on all sides gives, is 0.2 pC/N in size. For a field along the polar axis, in whichever sense gives the larger result, the least of the three principal strain coefficients is −1.9 pC/N.", "The remaining notes are on the crystal's structure and ground state.", "The crystal lies 22 meV per atom above another structure of this formula, one from the Materials Project in space group C2/m."]}, "run_times": {"this_property": ["r²SCAN DFPT Γ-point phonons, permittivity and Born charges with their ground state (12 atoms, 72 k-points, further k-points of its own for the field's response): 25 s on 16 vCPUs (AMD EPYC).", "r²SCAN single point with Berry-phase polarisation, 7 runs (12 atoms, 150 k-points): 13 to 16 s each on 4 vCPUs (AMD EPYC), summing to 1.8 min.", "Together these used 14 vCPU-minutes."]}}